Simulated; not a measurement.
{"formula": "NaBi(SeO4)2", "space_group": "C2/m", "property": "effective masses", "method": {"name": "r²SCAN without spin–orbit coupling or phonons, as the bare bands' conductivity masses, averaged over each edge's carriers at 300 K", "program": "The DFT code and BoltzTraP2 26.3.1"}, "notes": ["A carrier's mass is the harmonic mean over directions.", "The distance to the next band is the least at one k-point, among the states within 0.1 eV of the edge.", "Spin–orbit coupling on its heavy atoms can change the masses markedly.", "Values are capped at 50 mₑ. A heavier mass is only rough, and the interpolation's noise can make it far too light.", "Coordinates of k are in the reciprocal axes of the conventional cell.", "The remaining notes are on the crystal's structure and ground state.", "With spin–orbit coupling a gap in r²SCAN is usually too narrow, so it needn't be nearer the real one than the gap without."], "caution": "Some of these results are doubtful; see the notes after them.", "structure": {"cell": {"a": 8.613, "b": 5.729, "c": 7.567, "beta": 90.36}, "sites": [["Na", "2a", 0, 0, 0], ["Bi", "2c", 0, 0, 0.5], ["Se", "4i", 0.364, 0, 0.2518], ["O", "4i", 0.26, 0, 0.0754], ["O", "4i", 0.2669, 0, 0.4408], ["O", "8j", 0.0232, 0.2636, 0.7413]], "relaxed_in": "r²SCAN", "starting_structure": "a calculated one, made by putting other elements into a structure from the Materials Project or the Crystallography Open Database and relaxing it with the learned potential PET-OMat"}, "values": {"electron_mass_mₑ": 0.7, "electron_masses_by_direction_mₑ": {"along b": 0.38, "at 12° from the normal to the ab plane": 1.1, "at 12° from a": 1.4}, "electron_density_of_states_mass_mₑ": 0.79, "effective_density_of_conduction_states_at_300_K_per_cm3": 1.8e+19, "conduction_bottom_at": "zone-boundary point k = (0, 0, 0.5)", "distance_to_the_next_conduction_band_eV": 0.83, "hole_mass_mₑ": 3.2, "hole_masses_by_direction_mₑ": {"along b": 1.3, "along a": 5.3, "along c": "over 50"}, "hole_density_of_states_mass_mₑ": 8.1, "effective_density_of_valence_states_at_300_K_per_cm3": 5.8e+20, "valence_top_at": "near k = (0.03, 0.42, −0.1)", "distance_to_the_next_valence_band_eV": 0.43}, "ground_state": {"method": "r²SCAN", "program": "dft", "energy_above_hull_meV_per_atom": 23, "magnetic_order": "none"}, "notes_on_the_results": {"notes": ["Holes, whose edge lies at a point near k = (0.03, 0.42, −0.1): 1.34 mₑ along b, 5.34 along a and 130 along c, with a harmonic mean of 3.18. Their density-of-states mass, with all bands and valleys, is 8.08 mₑ. At the edge's own wavevector, the next band lies 0.72 eV lower. Among the states within 0.1 eV of the edge, that vertical distance falls to about 0.43 eV.", "HSE06 puts the valence top near k = (0, 0.44, 0.49), so the holes' masses may differ from these.", "The remaining notes are on the crystal's structure and ground state.", "The crystal lies 23 meV per atom above another structure of this formula, one from OQMD in space group I-4.", "Without spin–orbit coupling, a wide gap in r²SCAN of an oxide of Bi is typically within about 10% of the measured edge of absorption."], "on_the_method": {"known_error": "We have no test on bands as narrow as its holes', whose masses depend strongly on the functional, and whose real carriers often hop as small polarons."}}, "run_times": {"this_property": ["r²SCAN single point with band energies, 2 runs (12 atoms, 48 k-points): 8 s (bands at 1 k-point) and 17 s (bands at 82 k-points) on 4 vCPUs (Intel Xeon).", "r²SCAN single point with band energies, 4 runs (12 atoms, 48 k-points): from 7 s (bands at 260 k-points) to 12 s (bands at 320 k-points) on 16 vCPUs (AMD EPYC), summing to 40 s.", "BoltzTraP2, band interpolation and Boltzmann transport (12 atoms, 3 bands, 582 irreducible k-points): 8 s on 4 vCPUs (AMD EPYC).", "Together these used 13 vCPU-minutes."]}}